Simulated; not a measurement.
{"formula": "K3EuSi3O8(OH)2", "space_group": "Pnma", "property": "relaxed structure and formation energy", "method": {"name": "r²SCAN", "program": "dft", "known_error": "On oxides and halides in our tests, it missed measured formation enthalpies by 0.07 eV per atom and volumes by 1% on average. Its competing phases and elements may have used any of our builds. Put on one zero, their energies agreed within 0.13 meV per atom in nine of ten, but about one magnetic run in fifty ended in another state."}, "notes": ["The hull is built from a list of measured and predicted phases of these elements, in the same method. Most of those were relaxed by a learned potential and then loosely by DFT, which in a few left the potential's cell as it was.", "A label such as K1 counts that element's sites, in the structure's order.", "Our list of phases has no other structure of this formula, so none was compared.", "r²SCAN puts Eu's filled 4f levels too high, which narrows the gap of a compound of divalent Eu or closes it, and its volume can be 5% too small. It also binds trivalent Eu too weakly, by about 0.6 eV for each Eu atom beyond its usual error, in our test against measurement.", "Beside the open 4f shell of trivalent Ce, Eu or Yb, the gap in r²SCAN usually opens at the 4f levels, and was 4 to 8 times too narrow in our tests on five oxides.", "r²SCAN can choose the wrong magnetic order, or give one to a crystal that really has none."], "caution": "Some of these results are doubtful; see the notes after them.", "values": {"formation_energy_eV_per_atom": -2.583, "energy_above_hull_meV_per_atom": 0, "cohesive_energy_eV_per_atom": 5.31, "band_gap_eV": 0.79, "gap_is_direct": false, "least_direct_gap_eV": 0.82, "density_g_per_cm3": 3.21, "volume_Å3_per_atom": 14.04, "magnetic_order": "ferromagnetic", "kind_of_order_is_decided_in_this_method": false, "net_moment_μB_per_formula_unit": 6.0, "dimensions_of_bonding": 3, "is_polar": false, "nearest_neighbours_Å": {"H–O": 1.0, "Si–O": 1.6, "Eu–O": 2.25, "K–O": 2.65}, "neighbours": {"K1": "11 O at 2.65 to 3.30 Å", "K2": "8 O at 2.74 to 3.26 Å [3 more O at 3.77 to 3.84 Å]", "Eu": "6 O at 2.25 to 2.38 Å [EuO₆ octahedron, angles 83 to 100°]", "H": "1 O at 1.00 Å, facing 1 O at 1.66 Å (O–H···O 174°)", "Si1 and Si2": "4 O at 1.60 to 1.67 Å [SiO₄ tetrahedron, angles 100 to 115°]", "O1": "1 Si at 1.60 Å, 1 Eu at 2.27 Å and 4 K (1 at 2.88, 1 at 3.05 and 2 at 3.26 Å)", "O2": "1 Si at 1.60 Å, 1 Eu at 2.25 Å and 1 K at 2.65 Å", "O3": "1 Si at 1.62 Å, 1 Eu at 2.38 Å and 2 K at 2.94 Å", "O4": "1 Si at 1.60 Å, 1 Eu at 2.31 Å and 3 K (1 at 2.81, 1 at 2.82 and 1 at 3.14 Å)", "O5": "1 H at 1.00 Å, 1 Si at 1.67 Å and 4 K at 2.95 to 3.28 Å", "O6": "2 Si at 1.65 and 1.66 Å (132° apart) and 2 K at 2.74 and 3.30 Å"}, "shortest_distances_of_other_pairs_Å": {"Si–Si": 3.02, "K–Si": 3.37, "Eu–Si": 3.44, "K–Eu": 3.68, "K–K": 3.75}, "lowest_mixture_of_other_formulas": [{"formula": "KHSiO3", "space_group": "Cmce", "share_of_atoms": 0.598, "formation_energy_eV_per_atom": -2.34, "structure_is_from": "the Materials Project"}, {"formula": "K3EuSi2O7", "space_group": "P6_3/mmc", "share_of_atoms": 0.247, "formation_energy_eV_per_atom": -2.781, "structure_is_by_analogy": true}, {"formula": "Eu5Si3O13", "space_group": "P6_3/m", "share_of_atoms": 0.141, "formation_energy_eV_per_atom": -3.287, "structure_is_from": "the Materials Project"}, {"formula": "KOH·2H2O", "space_group": "Fdd2", "share_of_atoms": 0.01, "formation_energy_eV_per_atom": -1.222, "structure_is_from": "the Materials Project"}, {"formula": "O2", "space_group": "C2/m", "share_of_atoms": 0.003, "formation_energy_eV_per_atom": -0.028, "structure_is_from": "the Materials Project"}], "energy_above_that_mixture_meV_per_atom": -19}, "measured": ["Measured: volume 14.10 Å³/atom (293 K, diffraction)."], "structure": {"cell": {"a": 13.238, "b": 13.584, "c": 5.932}, "sites": [["K", "4c", 0.1259, 0.25, 0.0723], ["K", "8d", 0.1368, 0.0184, 0.4165], ["Eu", "4c", 0.4574, 0.25, 0.9202], ["H", "8d", 0.0733, 0.0619, 0.8902], ["Si", "4c", 0.2486, 0.25, 0.5743], ["Si", "8d", 0.0982, 0.6006, 0.9155], ["O", "4c", 0.1283, 0.25, 0.5583], ["O", "4c", 0.2925, 0.25, 0.8253], ["O", "8d", 0.0317, 0.6274, 0.1357], ["O", "8d", 0.0411, 0.6246, 0.6835], ["O", "8d", 0.1324, 0.0178, 0.9185], ["O", "8d", 0.2102, 0.6536, 0.9295]], "relaxed_in": "r²SCAN", "before_relaxation": {"source": "a calculated one from the Materials Project", "space_group": "Pnma", "cell": {"a": 13.244, "b": 14.117, "c": 6.048}, "sites": [["K", "4c", 0.118, 0.25, 0.0737], ["K", "8d", 0.1367, 0.0165, 0.3919], ["Eu", "4c", 0.4536, 0.25, 0.9156], ["H", "8d", 0.0819, 0.0536, 0.8746], ["Si", "4c", 0.2448, 0.25, 0.5724], ["Si", "8d", 0.101, 0.6052, 0.9099], ["O", "4c", 0.1238, 0.25, 0.5645], ["O", "4c", 0.2872, 0.25, 0.8226], ["O", "8d", 0.0338, 0.6256, 0.1308], ["O", "8d", 0.0424, 0.6301, 0.6825], ["O", "8d", 0.1397, 0.0093, 0.8985], ["O", "8d", 0.2142, 0.6567, 0.9274]]}}, "notes_on_the_results": {"notes": ["DFT reaches this structure both by itself and after a learned potential has taken the relaxation's first steps. No distortion of lower symmetry was looked for, except any that an order of spins or orbitals brings, so the crystal may be unstable against one.", "The lowest orders that were compared lie within 1 meV per magnetic atom of each other, so in this method the crystal would order only below about 10 K, if at all, unless other pairs of spins couple more strongly.", "Through its 6 O, Eu shares corners with 6 Si. Through its 4 O, Si1 shares corners with 2 Eu and 2 Si (Si–O–Si 132°). Through its 4 O, Si2 shares corners with 2 Eu and 1 Si (Si–O–Si 132°). That count leaves out K.", "The formation energy is relative to bcc K, distorted bcc Eu (antiferromagnetic in r²SCAN), H₂ molecules, diamond Si and O₂ molecules.", "The relaxed crystal is itself among the listed phases, one from the Materials Project, and the Materials Project or the COD lists a sample in its space group.", "Its Eu has a moment of about 6 μB, which marks it as trivalent, or nearly so. The real trivalent ion has no moment in its ground state, since its orbital moment, which is left out here, cancels its spin. r²SCAN also puts its one empty majority-spin 4f level at or just above the Fermi level, which closes any real gap or makes it far too narrow.", "The magnetic order is undecided, since the lowest states are too close to rank with confidence.", "The band gap is indirect, from Γ to the zone-boundary point k = (0, 0, 0.5). Both edges of the gap belong to the majority spin. The least direct gap within one spin lies at the zone-boundary point k = (0, 0, 0.5). Here k is in the reciprocal axes of the conventional cell."]}, "run_times": {"relaxation_and_ground_state": ["The learned potential PET-OMat, first guess at the structure, which DFT may not use (76 atoms): 15 s on 4 vCPUs (AMD EPYC).", "r²SCAN single point, 23 runs (spin-polarised): from 28 s (76 atoms, 24 k-points, light settings) to 2.5 min (152 atoms, 3×3×3 k-mesh, light settings) on 16 vCPUs (AMD EPYC), summing to 28 min.", "r²SCAN relaxation, 2 runs (76 atoms, spin-polarised, 6 steps): 64 s (8 k-points) and 98 s (24 k-points) on 16 vCPUs (AMD EPYC).", "r²SCAN single point with band energies, 2 runs (76 atoms, 40 k-points, spin-polarised): 73 s (bands at 8 k-points) and 2.9 min (bands at 59 k-points) on 16 vCPUs (AMD EPYC).", "Together these used 9.2 vCPU-hours."]}}